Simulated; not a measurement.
{"formula": "Cu15Zn4In", "space_group": "P4/mmm", "property": "relaxed structure and formation energy", "method": {"name": "r²SCAN", "program": "dft", "known_error": "On alloys and other crystals with few anions or none in our tests, it missed measured formation enthalpies by 0.05 eV per atom and volumes by 1.5% on average. Its competing phases and elements may have used any of our builds. Put on one zero, their energies agreed within 0.13 meV per atom in nine of ten, but about one magnetic run in fifty ended in another state."}, "notes": ["A learned potential took the relaxation's first steps, and DFT finished it. No distortion of lower symmetry was looked for, except any that an order of spins or orbitals brings, so the crystal may be unstable against one.", "The hull is built from a list of measured and predicted phases of these elements, in the same method. Most of those were relaxed by a learned potential and then loosely by DFT, which in a few left the potential's cell as it was.", "In our tests the cohesive energies of 22 transition metals missed by 0.4 eV per atom on average, and a compound carries its elements' errors in proportion.", "The states at the Fermi level are averaged over about 0.1 eV.", "A label such as Cu1 counts that element's sites, in the structure's order.", "The formation energy is relative to fcc Cu, hcp Zn and tetragonal In.", "Our list of phases has no other structure of this formula, so none was compared."], "values": {"formation_energy_eV_per_atom": -0.052, "energy_above_hull_meV_per_atom": 15, "cohesive_energy_eV_per_atom": 3.39, "band_gap_eV": 0.0, "states_at_fermi_level_per_eV_per_atom": 0.27, "unenhanced_sommerfeld_coefficient_mJ_per_K2_per_mol_of_atoms": 0.63, "density_g_per_cm3": 8.98, "volume_Å3_per_atom": 12.29, "magnetic_order": "none", "dimensions_of_bonding": 3, "is_polar": false, "nearest_neighbours_Å": {"Cu–Cu": 2.55, "Cu–Zn": 2.55, "Cu–In": 2.6}, "neighbours": {"Cu1": "4 In at 2.60 Å and 8 Cu at 2.71 Å [cuboctahedron]", "Cu2 and Cu3": "8 Cu at 2.55 to 2.60 Å and 4 Zn at 2.55 to 2.60 Å [cuboctahedron]", "Cu4": "8 Cu at 2.55 Å and 4 Zn at 2.60 Å [cuboctahedron]", "Cu5": "2 Zn at 2.56 Å, 8 Cu (2 at 2.56, 4 at 2.60 and 2 at 2.71 Å) and 2 In at 2.71 Å [cuboctahedron]", "Cu6": "4 Zn (2 at 2.55 and 2 at 2.56 Å) and 8 Cu (4 at 2.55 and 4 at 2.60 Å) [cuboctahedron]", "Zn1 and Zn2": "12 Cu at 2.55 to 2.60 Å [cuboctahedron]", "In": "12 Cu (4 at 2.60 and 8 at 2.71 Å) [cuboctahedron]"}, "shortest_distances_of_other_pairs_Å": {"Zn–Zn": 3.54, "In–In": 3.68, "Zn–In": 3.76}, "lowest_mixture_of_other_formulas": [{"formula": "Cu3Zn", "space_group": "Pm-3m", "share_of_atoms": 0.8, "formation_energy_eV_per_atom": -0.076, "structure_is_by_analogy": true}, {"formula": "Cu7In3", "space_group": "P-1", "share_of_atoms": 0.167, "formation_energy_eV_per_atom": -0.038, "structure_is_from": "the Materials Project"}, {"formula": "Cu", "share_of_atoms": 0.033}], "energy_above_that_mixture_meV_per_atom": 15}, "structure": {"cell": {"a": 3.681, "c": 18.145}, "sites": [["Cu", "1a", 0, 0, 0], ["Cu", "2e", 0, 0.5, 0.5], ["Cu", "2g", 0, 0, 0.2078], ["Cu", "2g", 0, 0, 0.4027], ["Cu", "4i", 0, 0.5, 0.1096], ["Cu", "4i", 0, 0.5, 0.3052], ["Zn", "2h", 0.5, 0.5, 0.2073], ["Zn", "2h", 0.5, 0.5, 0.4026], ["In", "1c", 0.5, 0.5, 0]], "relaxed_in": "r²SCAN", "before_relaxation": {"source": "a calculated one from the Alexandria database", "space_group": "P4/mmm", "cell": {"a": 3.694, "c": 18.786}, "sites": [["Cu", "1a", 0, 0, 0], ["Cu", "2e", 0, 0.5, 0.5], ["Cu", "2g", 0, 0, 0.207], ["Cu", "2g", 0, 0, 0.4028], ["Cu", "4i", 0, 0.5, 0.1089], ["Cu", "4i", 0, 0.5, 0.3049], ["Zn", "2h", 0.5, 0.5, 0.2065], ["Zn", "2h", 0.5, 0.5, 0.4024], ["In", "1c", 0.5, 0.5, 0]]}}, "notes_on_the_results": {"notes": ["The relaxed crystal is itself among the listed phases, one from Alexandria.", "No lower state came from starting with parallel spins."]}, "run_times": {"relaxation_and_ground_state": ["The learned potential PET-MAD, first guess at the structure, which DFT may not use (20 atoms): 14 s on 4 vCPUs (AMD EPYC).", "r²SCAN single point, 5 runs (20 atoms): from 17 s (128 k-points, light settings) to 64 s (900 k-points) on 4 vCPUs, summing to 2.5 min.", "r²SCAN relaxation, 2 runs (20 atoms, 6 steps): 52 s (144 k-points) and 2.2 min (900 k-points) on 4 vCPUs.", "r²SCAN single point with band energies (20 atoms, 256 k-points, bands at 124 k-points): 20 s on 16 vCPUs (AMD EPYC).", "Together these used 28 vCPU-minutes."]}}